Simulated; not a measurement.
{"formula": "LiBeN2H5F4", "space_group": "Pna2_1", "property": "point defect", "of": {"defect": "Cl on F's site", "site": ["F", "4a", 0.195, 0.8868, 0.8003]}, "method": {"name": "r²SCAN supercell at one k-point, searched from several starting structures in PBEsol, relaxed in VASP, given its energies by single points in our DFT code, corrected for its size, and set against HSE06's band edges", "program": "VASP 6.6.1 for the supercells' structures, with our DFT code for their energies, our DFT code for the band edges and the permittivity, and pydefect 0.10.1 for the correction", "known_error": "This sort of defect wasn't checked systematically, but donors' levels deeper than 0.1 eV were 0.4 eV from measured ones on average, and anion vacancies' 0.6 eV, and localised holes were up to 0.8 eV too deep; formation energies were 0.5 eV off for Schottky and Frenkel pairs, nearly all in halides, and a like calculation of neutral oxygen vacancies was 0.8 eV off. All those tests but the oxygen vacancies' had VASP's energies for the supercells, and not our DFT code's. The cells weren't relaxed again in our DFT code, which would usually change the energies only slightly. A capture's relaxation and emission peak are more sensitive to that."}, "notes": ["An electron that might trap itself beside it wasn't sought. Only the nearest neighbours are listed, so longer bonds may be left out. HSE06 often makes so wide a gap too narrow, by a few tenths of an eV or, in the widest, by over 2 eV, so levels may lie further from one edge or both than is given, and one just inside the true gap may be missed. The edges' error also passes into the formation energies of charged states, and of those with a shallow or localised carrier.", "The remaining notes are on the crystal's structure and ground state.", "The gap in r²SCAN is typically 20 to 30% too narrow, by our tests."], "caution": "Some of these results are doubtful; see the notes after them.", "structure": {"cell": {"a": 9.789, "b": 8.807, "c": 5.046}, "sites": [["Li", "4a", 0.1817, 0.0635, 0], ["Be", "4a", 0.158, 0.8712, 0.4995], ["N", "4a", 0.0222, 0.5868, 0.9861], ["N", "4a", 0.0562, 0.275, 0.4916], ["H", "4a", 0.0099, 0.5397, 0.8009], ["H", "4a", 0.0265, 0.1986, 0.349], ["H", "4a", 0.0463, 0.2265, 0.6766], ["H", "4a", 0.122, 0.6174, 0.0039], ["H", "4a", 0.1575, 0.3009, 0.4593], ["F", "4a", -0.0025, 0.8587, 0.4821], ["F", "4a", 0.195, 0.8868, 0.8003], ["F", "4a", 0.2029, 0.015, 0.3496], ["F", "4a", 0.2215, 0.7274, 0.3803]], "relaxed_in": "r²SCAN", "starting_structure": "a measured one from the Crystallography Open Database"}, "values": {"host_band_gap_eV": 7.53, "stable_charges": [1, 0], "transition_levels": [{"charges": "+1/0", "above_valence_band_eV": 2.23, "below_conduction_band_eV": 5.3, "kind": "hole localised at the defect"}], "formation_energy_with_fermi_level_at_valence_band_top_eV": {"+1": -1.3, "0": 0.93}, "formation_energy_with_fermi_level_in_mid_gap_eV": 0.93, "growth_for_these_energies": {"chemical_potentials_from_elements_at_0_K_eV": {"Cl": -1.89, "F": -3.62}, "in_equilibrium_with": ["the phases into which the crystal would decompose, in its place", "solid LiF from the Materials Project", "solid Be(NH₃)₂F₂ from the Materials Project", "solid (NH₄)₂BeF₄ from the Materials Project", "solid NH₄Li₂Be₂F₇ from the Materials Project", "solid NH₄Cl from the Materials Project"]}, "unpaired_electrons": {"+1": 1, "0": 0}, "capture_of_a_carrier": {"charge_before": 1, "captures": "electron", "zero_phonon_line_eV": 5.3, "relaxation_energy_eV": 2.85, "mean_phonon_energy_meV": 99, "huang_rhys_factor": null, "classical_barrier_to_nonradiative_capture_eV": 0.53, "emission_peak_if_radiative_eV": 2.45, "emission_width_at_300_K_eV": 1.28}}, "ground_state": {"method": "r²SCAN", "program": "our DFT code", "energy_above_hull_meV_per_atom": 107, "magnetic_order": "none"}, "notes_on_the_results": {"notes": ["Charges from +2 to −2 were calculated, in a supercell of 104 atoms whose images lie 10.1 Å apart. There, at one mean-value k-point, away from Γ, VASP relaxed 17 defect structures with PBEsol, and then, with r²SCAN, the best at each charge that the defect held. A relaxation stops, often at its first step in the second functional, once it is predicted to gain under 4 meV more in the first or 8 meV in the second, and that gain is counted. One that runs out of steps may have up to 50 meV left. The size correction (after Kumagai and Oba) uses a static permittivity of 4.6 to 6.0 by axis. Of three sites it is on the one that is lowest at a charge of 0, by 0.14 and 0.15 eV in PBEsol. Its other charges were started only there, and on another site its levels may differ. Of the four sites that F has, only three were calculated.", "Aligned by the mean electrostatic potential, HSE06's valence-band top lies 0.81 eV below r²SCAN's, and its conduction-band bottom 0.42 eV above r²SCAN's, whose gap is 6.30 eV with the supercell's settings. Unless it is said below, a deep level stays put while those edges move, so its depth changes by that edge's shift.", "The formation energies and levels are from single points in our DFT code with r²SCAN, at the same k-point, on the structures that VASP relaxed: the perfect cell's and the defect's at a charge of 0, and also as the trapped hole distorts it. The elements' energies are our DFT code's too, as the chemical potentials are. The structures, the spins, the orbitals that decide which states count and the relaxation that follows a capture are VASP's. So are r²SCAN's own gap and band edges above, and the energy by which the perfect crystal traps a carrier, which therefore compares only roughly with the energies here.", "At the level (+1/0) the hole is localised on a single N (one with 2 H and 1 N neighbours). Its energy is taken from the orbital that it empties, in the distorted cell with that orbital filled, since r²SCAN would spread it out, and moves with the valence-band top from r²SCAN to HSE06.", "At a charge of 0, it has 1 Be at 2.08 Å, 2 H at 2.09 to 2.31 Å and 1 Li at 2.25 Å, where F had 1 Be at 1.57 Å, 2 H at 1.82 to 2.31 Å and 1 Li at 1.86 Å. At a charge of +1 the defect has the localised hole. 81% of its orbital is on one N. The N's 2 bonds to H, of 1.03 Å, lengthen by between 0.01 and 0.72 Å, and its bond to N, of 1.44 Å, shortens by 0.03 Å. The N moves 0.29 Å relative to those neighbours. A bond breaks between one H and one N, which part from 1.03 to 1.75 Å. A bond forms between one H and one N, which close from 1.93 to 1.06 Å.", "By these energies the crystal can't form from F₂, H₂ and N₂ at 1000 K and 1 bar (−1.09 eV for F, −0.71 eV for H and −1.03 eV for N), so, of the growths that its competing phases allow, the one that needs the least of those gases is taken, whether or not it is the best. These energies put the crystal 107 meV per atom above its competing phases of other formulas, so it is taken as level with them, which narrows the chemical potentials' range or fixes them.", "At a charge of +1 the defect can capture an electron from the conduction-band bottom, which frees 5.30 eV. The atoms then move, by 4.9 amu^½ Å in mass-weighted distance, and give 2.85 eV to phonons, so the emission peaks at 2.45 eV. Of that relaxation, 0.59 eV is the correction for the cell's size, mostly for the ions' polarisation beyond it. The motion and its forces are only those within the cell. By the forces that set off that motion, the phonons' mean energy is 99 meV, and so the Huang–Rhys factor is 29. That makes the band 1.25 eV wide at half its height in the cold, and 1.28 eV at 300 K. The two states' parabolas cross 0.53 eV up, which is the classical barrier to capture without light. Any error in HSE06's gap passes into these energies. Stiff modes rule the phonons' mean energy, and far softer ones the atoms' motion, so that Huang–Rhys factor can't be trusted. The electron is taken from its band's edge, though by this method it first traps itself in this crystal, by perhaps 3.39 eV, which would lower the zero-phonon line by as much. In our tests in GaN, this method's emission peaks were 0.15 to 0.9 eV too low.", "By this method a hole also traps itself in the perfect crystal, by 2.02 eV, so no more than the rest of its depth binds it to the defect.", "With the Fermi level less than 1.30 eV above the valence-band top its energy is below zero, so it would form until it had pushed the Fermi level back. No growth is in equilibrium with so unstable a crystal. Its own atoms' chemical potentials are on average 0.11 eV higher than those that are used, and one element's may be many times that, which would shift the formation energies, but not the levels. The supercell's shape and volume were held, and the strain around this Cl reaches its images, so the formation energies may be too high or too low."]}, "run_times": {"this_property": ["Our DFT code, r²SCAN single point (52 atoms, 24 k-points): 36 s on 4 vCPUs (Intel Xeon).", "Our DFT code, r²SCAN single point (52 atoms, 90 k-points): 9 s on 16 vCPUs (AMD EPYC).", "Our DFT code, HSE06 single point with band energies (52 atoms, 18 k-points, bands at 1 k-point): 1.9 min on 16 vCPUs (AMD EPYC).", "Our DFT code, r²SCAN single point with band energies (52 atoms, 54 k-points, bands at 4 k-points): 16 s on 16 vCPUs (AMD EPYC).", "Our DFT code, r²SCAN DFPT Γ-point phonons, permittivity and Born charges with their ground state (52 atoms, 24 k-points, further k-points of its own for the field's response): 70 s on 16 vCPUs (AMD EPYC).", "pydefect, finite-size charge corrections, 25 runs: 2 to 4 s each on 4 vCPUs (AMD EPYC), summing to 60 s.", "Our DFT code, r²SCAN single point, 3 runs (104 atoms, 1 k-point): 23 to 33 s each on 4 vCPUs (Intel Xeon), summing to 80 s.", "Our DFT code, r²SCAN single point with band energies (52 atoms, 54 k-points, bands at 12 k-points): 88 s on 4 vCPUs (Intel Xeon).", "Its runs, timed or not, include those on the perfect crystal, and any on an element, but not those behind its hull of competing phases."]}}